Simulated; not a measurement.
{"formula": "Ca2HgBr6", "space_group": "C2/m", "property": "effective masses", "method": {"name": "r²SCAN+rVV10 without spin–orbit coupling or phonons, as the bare bands' conductivity masses, averaged over each edge's carriers at 300 K", "program": "The DFT code and BoltzTraP2 26.3.1", "known_error": "In our tests against HSE06 with spin–orbit coupling, r²SCAN's mean masses were 8% off for the electrons of 12 semiconductors and 13% off for the holes of nine, which were mostly too light."}, "notes": ["A carrier's mass is the harmonic mean over directions.", "The distance to the next band is the least at one k-point, among the states within 0.1 eV of the edge.", "Spin–orbit coupling on its heavy atoms can change the masses markedly.", "Coordinates of k are in the reciprocal axes of the conventional cell.", "The remaining notes are on the crystal's structure and ground state.", "The gap of a halide in r²SCAN+rVV10 is typically 25 to 35% too narrow, by our tests."], "values": {"electron_mass_mₑ": 0.47, "electron_masses_by_direction_mₑ": {"along b": 0.4, "at 16° from a": 0.47, "at 16° from the normal to the ab plane": 0.56}, "electron_mass_within_layers_mₑ": 0.46, "electron_density_of_states_mass_mₑ": 0.45, "effective_density_of_conduction_states_at_300_K_per_cm3": 7.6e+18, "conduction_bottom_at": "Γ", "distance_to_the_next_conduction_band_eV": 2.67, "hole_mass_mₑ": 1.6, "hole_masses_by_direction_mₑ": {"at 16° from c": 1.1, "at 16° from the normal to the bc plane": 1.9, "along b": 2.0}, "hole_mass_within_layers_mₑ": 1.8, "hole_density_of_states_mass_mₑ": 6.4, "effective_density_of_valence_states_at_300_K_per_cm3": 4e+20, "valence_top_at": "zone-boundary point k = (0.5, 0.5, −0.5)", "distance_to_the_next_valence_band_eV": 0.0}, "structure": {"cell": {"a": 14.432, "b": 4.159, "c": 9.563, "beta": 102}, "sites": [["Ca", "4i", 0.3362, 0, 0.6698], ["Hg", "2a", 0, 0, 0], ["Br", "4i", 0.0226, 0, 0.302], ["Br", "4i", 0.3047, 0, 0.361], ["Br", "4i", 0.3633, 0, 0.9788]], "relaxed_in": "r²SCAN+rVV10", "starting_structure": "a calculated one from the Alexandria database"}, "ground_state": {"method": "r²SCAN+rVV10", "program": "dft", "energy_above_hull_meV_per_atom": 17, "magnetic_order": "none"}, "run_times": {"this_property": ["r²SCAN+rVV10 single point with band energies, 6 runs (9 atoms, 36 k-points): from 7 s (bands at 58 k-points) to 21 s (bands at 293 k-points) on 16 vCPUs (Intel Xeon), summing to 79 s.", "BoltzTraP2, band interpolation and Boltzmann transport (9 atoms, 5 bands, 627 irreducible k-points): 21 s on 4 vCPUs (AMD EPYC).", "Together these used 22 vCPU-minutes."]}}